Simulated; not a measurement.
{"formula": "Ba2CaPd3O6", "space_group": "Fmmm", "property": "point defect", "of": {"defect": "La on Ca's site"}, "method": {"name": "HSE06 supercell at one k-point, with the atoms held where r²SCAN left them after a search in PBEsol, and corrected for its size", "program": "VASP 6.6.1, with our DFT code for the band gap and the permittivities, and pydefect 0.10.1 for the correction"}, "notes": ["Charges from +1 to −3 were calculated, in a supercell of 96 atoms whose images lie 11.5 Å apart. There, at one mean-value k-point, away from Γ, VASP relaxed 22 defect structures with PBEsol, and then, with r²SCAN, the best at each charge that the defect held. A relaxation stops, often at its first step in the second functional, once it is predicted to gain under 4 meV more in the first or 8 meV in the second, and that gain is counted. One that runs out of steps may have up to 50 meV left. The size correction (after Kumagai and Oba) uses a static permittivity of 12 to 67 by axis.", "VASP then ran HSE06 on five of the defect's structures and on the perfect cell, with the atoms held. Those are the states that were stable in r²SCAN or might become so, with any other spin that lay lowest in PBEsol but that neither of the two could hold, and the hybrid hasn't tested any other charge. The valence-band top is the perfect cell's highest level, moved by r²SCAN's step from its k-point to the true top, and the gap of 3.1 eV is HSE06's by our DFT code.", "Where La has a partly filled d or f shell, its levels are less sure, since its structures and spins come from semilocal functionals, and a hybrid too can misplace such a shell.", "In such a compound of Pd, HSE06's gap may be too wide as well as too narrow, and the levels' depths err with it.", "The remaining notes are on the crystal's structure and ground state.", "In our tests on compounds of Rh, Ir, Pd, Pt or Au with oxygen or a halogen, the gap in r²SCAN was typically 30 to 50% narrower than HSE06's, which may itself be too wide."], "caution": "Some of these results are doubtful; see the notes after them.", "values": {"host_band_gap_eV": 3.06, "stable_charges": null, "transition_levels": [{"charges": "+1/0", "above_valence_band_eV": 1.88, "below_conduction_band_eV": 1.18}, {"charges": "0/-2", "above_valence_band_eV": null, "below_conduction_band_eV": null}, {"charges": "-2/-3", "above_valence_band_eV": null, "below_conduction_band_eV": null}]}, "structure": {"cell": {"a": 8.768, "b": 11.472, "c": 15.015}, "sites": [["Ba", "8f", 0.25, 0.25, 0.25], ["Ba", "8h", 0, 0.2319, 0], ["Ca", "8i", 0, 0, 0.3291], ["Pd", "8g", 0.3257, 0, 0], ["Pd", "16n", 0.1584, 0, 0.1516], ["O", "16m", 0, 0.1175, 0.1947], ["O", "32p", 0.1875, 0.1171, 0.3986]], "relaxed_in": "r²SCAN", "starting_structure": "a measured one from the Crystallography Open Database"}, "ground_state": {"method": "r²SCAN", "program": "our DFT code", "energy_above_hull_meV_per_atom": 0, "magnetic_order": "none"}, "notes_on_the_results": {"notes": ["The study in r²SCAN has these doubts. At a charge of −2, but for the move of the conduction-band bottom to HSE06's, electrons are bound hardly more deeply than in the perfect crystal, if at all, and may lie on the host. So that charge isn't counted. Whether a charge more negative than 0 is stable isn't known, since that turns on an energy that this method can't give. The hybrid ran only on its structures, so a level beside a charge of −2 isn't settled here either.", "As the Fermi level rises through the gap, the defect's charge seems to go from +1 to 0, then −2, then −3. (+1/0) lies 1.88 eV above the valence-band top and 1.18 eV below the conduction-band bottom. (0/−2) isn't settled, and came out 2.25 eV above the valence-band top and 0.81 eV below the conduction-band bottom. It takes more than one electron at once (negative U), and there the charge −1 lies 0.23 eV higher. (−2/−3) isn't settled, and came out 2.46 eV above the valence-band top and 0.60 eV below the conduction-band bottom.", "Counting from the valence-band top, the study from r²SCAN's energies, in the same gap, has (+1/0) at 1.96 eV; (0/−2) at 2.27 eV; (−2/−3) at 2.46 eV. Not all of that study's levels are settled.", "At a charge of +1, it has 6 O at 2.44 to 2.50 Å, where Ca had 6 O at 2.37 to 2.43 Å. At a charge of 0, with one unpaired electron and 67% of the atoms' spin on one Pd, it has 6 O at 2.38 to 2.54 Å, where Ca had 6 O at 2.37 to 2.43 Å. At a charge of −2, with one unpaired electron and 75% of the atoms' spin on three Pd, it has 6 O at 2.42 to 2.50 Å, where Ca had 6 O at 2.37 to 2.43 Å. At a charge of −3, with two unpaired electrons and 68% of the atoms' spin on four Pd, it has 6 O at 2.44 to 2.50 Å, where Ca had 6 O at 2.37 to 2.43 Å.", "At a charge of −1, HSE06 leaves a force of 1.0 eV/Å, net of any in the perfect cell, on an atom of a localised state that misses being stable by 0.23 eV, so that state might gain up to some tenths of an eV by relaxing.", "Each charge's spin was chosen at a k-point that splits degenerate levels, and in PBEsol unless another came close there, so a higher one may be the true one. This La has its usual valence at a charge of +1, so at −2 and −3 the last electrons may be trapped on the host's atoms beside it. Only the nearest neighbours are listed, so longer bonds may be left out.", "In r²SCAN another spin lay about as low at a charge of −2 and −3. The hybrid may not have been run with that spin, so such a charge may be more stable than it seems here."], "on_the_method": {"known_error": "Twenty donors' levels were 0.13 eV from measured ones on average, but the eight deeper than 0.1 eV were 0.3 off and the worst 1.2."}}, "run_times": {"this_property": ["Our DFT code, r²SCAN single point (24 atoms, 32 k-points): 20 s on 4 vCPUs (Intel Xeon).", "Our DFT code, HSE06 single point with band energies (24 atoms, 32 k-points, bands at 5 k-points): 2.7 min on 16 vCPUs (AMD EPYC).", "Our DFT code, r²SCAN single point with band energies (24 atoms, 63 k-points, bands at 4 k-points): 27 s on 4 vCPUs (Intel Xeon).", "Our DFT code, r²SCAN DFPT Γ-point phonons, permittivity and Born charges with their ground state (24 atoms, 45 k-points, further k-points of its own for the field's response): 1.9 min on 16 vCPUs (AMD EPYC).", "Our DFT code, r²SCAN DFPT Γ-point phonons with their ground state (24 atoms, 189 k-points): 3.7 min on 16 vCPUs (AMD EPYC).", "pydefect, finite-size charge corrections, 29 runs: 2 to 4 s each on 4 vCPUs, summing to 65 s.", "Its runs, timed or not, include those on the perfect crystal, and the semilocal search for the defect's structures."]}}